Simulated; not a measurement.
{"formula": "KAlGeO4", "space_group": "P6_3", "property": "electric field gradients and quadrupole couplings", "method": {"name": "r²SCAN", "program": "dft", "known_error": "In our tests on 74 crystals, 83 quadrupole couplings of various elements lay typically 10% from the measured ones, and within 25% four times in five, though small ones can be far off."}, "notes": ["The gradients are for atoms at rest. Vzz is the tensor's principal value of largest size. A coupling is the size of eQVzz/h, for the isotope's tabulated quadrupole moment Q (Stone, IAEA, INDC(NDS)-0833, 2021). A site's number counts its element's sites in the structure's order.", "The remaining notes are on the crystal's structure and ground state.", "The gap in r²SCAN is typically 20 to 30% too narrow, by our tests."], "values": {"sites": {"K": {"Vzz_1e21_V_per_m2": -1.6, "asymmetry": 0.0, "isotope": "39K", "quadrupole_coupling_size_MHz": 2.33, "highest_NQR_line_MHz": 1.17}, "Al": {"Vzz_1e21_V_per_m2": 0.36, "asymmetry": 0.0, "Vzz_axis": "along c (towards a neighbouring O)", "isotope": "27Al", "quadrupole_coupling_size_MHz": 1.29, "highest_NQR_line_MHz": 0.387}, "Ge": {"Vzz_1e21_V_per_m2": 1.42, "asymmetry": 0.0, "isotope": "73Ge", "quadrupole_coupling_size_MHz": 6.71, "highest_NQR_line_MHz": 1.12}, "O1": {"Vzz_1e21_V_per_m2": 9.59, "asymmetry": 0.0, "isotope": "17O", "quadrupole_coupling_size_MHz": 5.94, "highest_NQR_line_MHz": 1.78}, "O2": {"Vzz_1e21_V_per_m2": 9.29, "asymmetry": 0.21, "isotope": "17O", "quadrupole_coupling_size_MHz": 5.75, "highest_NQR_line_MHz": 1.71}}}, "structure": {"cell": {"a": 5.234, "c": 9.041}, "sites": [["K", "2a", 0, 0, 0], ["Al", "2b", "1/3", "2/3", 0.1897], ["Ge", "2b", "1/3", "2/3", 0.8061], ["O", "2b", "1/3", "2/3", 0.998], ["O", "6c", -0.0008, 0.3658, 0.2485]], "relaxed_in": "r²SCAN", "starting_structure": "a calculated one from the Open Quantum Materials Database"}, "ground_state": {"method": "r²SCAN", "program": "dft", "energy_above_hull_meV_per_atom": 11, "magnetic_order": "none"}, "notes_on_the_results": {"notes": ["By Löwdin's projections, Al's p orbital along the axis of Vzz holds 0.41 electrons, and the two across it 0.41 each on average. These counts move charge from anions to cations, so they compare only between sites with like neighbours, and to about 0.03 electron. In our tests an imbalance of under 0.2 electron followed the gradient poorly.", "The remaining notes are on the crystal's structure and ground state.", "The crystal lies 11 meV per atom above another structure of this formula, one from the Materials Project in space group P6_3 too but with its atoms arranged differently."]}, "run_times": {"this_property": ["r²SCAN single point with electric field gradients (14 atoms, 196 k-points): 11 s on 4 vCPUs (Intel Xeon).", "r²SCAN single point (14 atoms, 196 k-points): 17 s on 4 vCPUs (Intel Xeon).", "Together these used 1.9 vCPU-minutes."]}}